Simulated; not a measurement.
{"formula": "SrLaMgNbO6", "space_group": "I-4", "property": "effective masses", "method": {"name": "r²SCAN without spin–orbit coupling or phonons, as the bare bands' conductivity masses, averaged over each edge's carriers at 300 K", "program": "The DFT code and BoltzTraP2 26.3.1", "known_error": "In our tests against HSE06 with spin–orbit coupling, r²SCAN's mean masses were 8% off for the electrons of 12 semiconductors and 13% off for the holes of nine, which were mostly too light."}, "notes": ["A carrier's mass is the harmonic mean over directions.", "The distance to the next band is the least at one k-point, among the states within 0.1 eV of the edge.", "Coordinates of k are in the reciprocal axes of the conventional cell.", "The remaining notes are on the crystal's structure and ground state.", "In a wide-gap oxide of Ti, V, Nb, Ta, Mo or W, the gap in r²SCAN is typically 0 to 15% below the measured edge of absorption, by our tests."], "structure": {"cell": {"a": 5.595, "c": 8.054}, "sites": [["Sr", "2a", 0, 0, 0], ["La", "2b", 0, 0, 0.5], ["Mg", "2c", 0, 0.5, 0.25], ["Nb", "2d", 0, 0.5, 0.75], ["O", "4f", 0, 0.5, 0.5041], ["O", "8g", 0.1883, 0.1996, 0.7405]], "relaxed_in": "r²SCAN", "starting_structure": "a calculated one from the Alexandria database"}, "values": {"electron_mass_mₑ": 1.9, "electron_masses_by_direction_mₑ": {"in the ab plane": 2.5, "along c": 1.2}, "electron_density_of_states_mass_mₑ": 4.3, "effective_density_of_conduction_states_at_300_K_per_cm3": 2.2e+20, "conduction_bottom_at": "zone-boundary point k = (0.5, 0.5, 0)", "distance_to_the_next_conduction_band_eV": 0.19, "hole_mass_mₑ": 2.6, "hole_masses_by_direction_mₑ": {"in the ab plane": 2.4, "along c": 2.9}, "hole_density_of_states_mass_mₑ": 5.0, "effective_density_of_valence_states_at_300_K_per_cm3": 2.8e+20, "valence_top_at": "Γ", "distance_to_the_next_valence_band_eV": 0.0}, "ground_state": {"method": "r²SCAN", "program": "dft", "energy_above_hull_meV_per_atom": 1, "magnetic_order": "none"}, "notes_on_the_results": {"notes": ["Two bands meet at the valence top."]}, "run_times": {"this_property": ["r²SCAN single point with band energies, 2 runs (10 atoms, 4×4×4 k-mesh): 8 s (bands at 1 k-point) and 17 s (bands at 67 k-points) on 4 vCPUs (AMD EPYC).", "r²SCAN single point with band energies, 4 runs (10 atoms, 4×4×4 k-mesh): from 9 s (bands at 255 k-points) to 18 s (bands at 320 k-points) on 16 vCPUs (AMD EPYC), summing to 54 s.", "BoltzTraP2, band interpolation and Boltzmann transport (10 atoms, 8 bands, 579 irreducible k-points): 9 s on 4 vCPUs (AMD EPYC).", "Together these used 17 vCPU-minutes."]}}